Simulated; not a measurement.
{"material": "amorphous Al₀.₈Sn₀.₂O₁.₆ on GaN", "family": "amorphous insulators on GaN and silicon carbide", "design": {"channel": "GaN", "host": "Al", "guest": "Sn", "share": 0.2, "nitrogen": 0}, "what": "one cell of amorphous Al₀.₈Sn₀.₂O₁.₆", "formula": "Al36Sn9O72", "method": "Quenched from the melt with the learned potential PET-MAD, which also gave the vibrations, and relaxed with its cell in r²SCAN (our DFT code). The gap with vibrations is from one snapshot, so its difference from the gap at rest is noisy. A gap is at Γ. It passes over one filled level for every 20 anions, and up to as many empty ones that are spread over fewer than ten atoms. Our DFT code is version 0.2.0, and VASP is version 6.6.1, in our patched build r10. PET-MAD gives forces in two ways, as the gradient of its energy and by a quicker direct prediction, which needn't agree with it. This cell was quenched with the gradient, and the glasses in the method's own check against measurements with the direct forces. The optical permittivity is from r²SCAN in VASP.", "check_against_measurements": {"summary": "Barriers for holes were compared with 18 photoemission values from three groups, mostly of simple oxides on GaN. A change of insulator within one group's values was 0.63 eV off, against 1.03 eV for predicting no change, but among the metal oxides alone it was hardly better than predicting no change. Barriers for electrons failed the same check (1.6 eV off, no better than no change), and oxynitrides, the interface's own dipole and the other properties are unchecked.", "properties": {"barrier for holes": {"bar": "missed, with an error in a change of 0.63 eV, where 0.5 was allowed and predicting no change gives 1.03", "least_change_taken_as_resolved": "0.65 eV"}}, "failed": {"barrier for electrons": "an error in a change of 1.63 eV, against a bar of 0.50 and 1.60 for predicting no change"}}, "known_limit": "Against 12 measured cases on GaN and SiC, ten of this method's conduction edges were within about 0.8 eV, as often high as low. MgO's was about 3 eV too low, and that of an oxide of Al and Ti 1.5 eV too high. So a change in the barrier for electrons between insulators was no better than predicting none.", "caveats": ["By our own rule, a cell is partly crystallised if its cations' strongest Bragg peak is over half a perfect crystal's. Glassy ones have 0.15 to 0.4 of it, and some lie between.", "The hybrid's gaps of these glasses can miss those of real films by about 2 eV either way. Silica's is 9.9 eV against a measured 8.9 (Afanas'ev and Stesmans, 2000), and MgO's barriers on GaN are 2.3 eV for holes and 0.1 for electrons, against a measured 1.2 and 2.8 (Supardan and colleagues, 2019)."], "quench_ps": 13.8, "partly_crystallised": false, "density_g_cm3": 3.844, "optical_permittivity_zz": 2.994, "gap_ev": {"r2scan": 2.884, "hse06": 3.971, "dielectric_dependent_pbe0": 5.56, "dielectric_dependent_pbe0_with_vibrations": 5.223}, "cations": {"Al": {"anions_around": 4.583, "median_bond_angstrom": 1.809}, "Sn": {"anions_around": 5.556, "median_bond_angstrom": 2.055}}, "largest_force_left_ev_angstrom": 0.035, "structure_from_learned_potential": {"lattice_angstrom": [[11.205, 0.0, 0.0], [0.0, 11.205, 0.0], [0.0, 0.0, 11.205]], "sites_fractional": [["O", 0.3498, 0.0119, 0.175], ["O", 0.8362, 0.6446, 0.544], ["O", 0.2313, 0.8105, 0.2534], ["O", 0.0005, 0.4797, 0.1172], ["O", 0.2981, 0.3535, 0.8032], ["O", 0.4503, 0.8816, 0.3595], ["O", 0.5287, 0.792, 0.8583], ["Al", 0.3012, 0.3981, 0.4891], ["O", 0.1518, 0.4372, 0.9451], ["O", 0.9188, 0.5171, 0.8681], ["O", 0.811, 0.6555, 0.1148], ["O", 0.3776, 0.6804, 0.4516], ["O", 0.5699, 0.0947, 0.4228], ["O", 0.7434, 0.2462, 0.8088], ["Al", 0.3115, 0.6483, 0.6098], ["O", 0.115, 0.2291, 0.733], ["Al", 0.5612, 0.5052, 0.6194], ["Al", 0.3502, 0.4056, 0.2638], ["O", 0.6059, 0.463, 0.4619], ["Sn", 0.2963, 0.6465, 0.2988], ["O", 0.8442, 0.5197, 0.3282], ["Al", 0.2223, 0.0754, 0.0842], ["Sn", 0.4706, 0.0568, 0.7677], ["Al", 0.5636, 0.6204, 0.1702], ["Al", 0.5269, 0.7389, 0.4389], ["O", 0.4914, 0.9514, 0.6259], ["Al", 0.4695, 0.9058, 0.2021], ["O", 0.8041, 0.0248, 0.4902], ["O", 0.1983, 0.618, 0.1526], ["Al", 0.8454, 0.5123, 0.1647], ["Al", 0.1656, 0.2787, 0.8807], ["Al", 0.7235, 0.3179, 0.6659], ["O", 0.2543, 0.3651, 0.1553], ["O", 0.2278, 0.1671, 0.9657], ["Sn", 0.9059, 0.7603, 0.0195], ["Sn", 0.7915, 0.8222, 0.5414], ["Al", 0.685, 0.5319, 0.3494], ["O", 0.9041, 0.0542, 0.7716], ["O", 0.618, 0.9698, 0.1931], ["O", 0.3836, 0.5573, 0.9456], ["Al", 0.9453, 0.4102, 0.9806], ["O", 0.5634, 0.6704, 0.5926], ["Al", 0.2733, 0.4967, 0.8569], ["O", 0.3249, 0.9698, 0.8072], ["O", 0.9913, 0.2691, 0.9248], ["Al", 0.2381, 0.8912, 0.9091], ["O", 0.6434, 0.2682, 0.2687], ["O", 0.5845, 0.3545, 0.9982], ["O", 0.1485, 0.8363, 0.7919], ["Al", 0.5276, 0.486, 0.9323], ["Al", 0.2239, 0.1604, 0.6239], ["Al", 0.8642, 0.17, 0.4712], ["Al", 0.4519, 0.7136, 0.974], ["O", 0.609, 0.6678, 0.3236], ["O", 0.1972, 0.7679, 0.5675], ["O", 0.6648, 0.4892, 0.1988], ["O", 0.9372, 0.2094, 0.344], ["Al", 0.9037, 0.2144, 0.8078], ["O", 0.7006, 0.1721, 0.0528], ["O", 0.0493, 0.9542, 0.3575], ["Al", 0.4368, 0.3167, 0.7364], ["Al", 0.9795, 0.8163, 0.3137], ["O", 0.579, 0.6099, 0.0124], ["O", 0.4934, 0.2131, 0.8463], ["O", 0.3741, 0.1767, 0.661], ["O", 0.3028, 0.7756, 0.989], ["Al", 0.0412, 0.3089, 0.6031], ["Al", 0.739, 0.0333, 0.106], ["O", 0.7502, 0.2633, 0.5192], ["O", 0.1603, 0.9371, 0.035], ["O", 0.4814, 0.7638, 0.1361], ["O", 0.3761, 0.7714, 0.6819], ["O", 0.8803, 0.7879, 0.8472], ["Sn", 0.583, 0.279, 0.4324], ["O", 0.2215, 0.6005, 0.7531], ["Al", 0.1658, 0.77, 0.0941], ["O", 0.8303, 0.8293, 0.3604], ["Al", 0.1567, 0.4726, 0.1024], ["O", 0.5587, 0.3121, 0.6214], ["O", 0.6318, 0.0397, 0.8544], ["Sn", 0.23, 0.9788, 0.3194], ["O", 0.4292, 0.5402, 0.2275], ["O", 0.6327, 0.8586, 0.4654], ["O", 0.8151, 0.3856, 0.0716], ["Sn", 0.7727, 0.9285, 0.8331], ["O", 0.1359, 0.1017, 0.2143], ["Al", 0.0998, 0.6885, 0.8146], ["O", 0.8431, 0.0318, 0.2241], ["O", 0.5149, 0.4603, 0.7762], ["Al", 0.9358, 0.5652, 0.4428], ["O", 0.7192, 0.4762, 0.6745], ["Al", 0.4604, 0.9956, 0.4746], ["O", 0.8013, 0.9267, 0.0114], ["O", 0.1914, 0.2949, 0.536], ["O", 0.3095, 0.0473, 0.4594], ["O", 0.9875, 0.1569, 0.5666], ["O", 0.699, 0.846, 0.6924], ["O", 0.0108, 0.6567, 0.6885], ["Al", 0.5345, 0.7923, 0.7025], ["Al", 0.0047, 0.0207, 0.647], ["Al", 0.9883, 0.0857, 0.2733], ["Al", 0.6774, 0.3305, 0.129], ["O", 0.0737, 0.7019, 0.9696], ["Al", 0.0467, 0.7478, 0.5656], ["O", 0.9584, 0.8757, 0.5958], ["O", 0.4059, 0.3228, 0.3899], ["Sn", 0.8877, 0.5255, 0.6969], ["O", 0.2453, 0.4861, 0.3697], ["O", 0.9936, 0.4596, 0.5441], ["O", 0.3751, 0.493, 0.5919], ["Sn", 0.7079, 0.9802, 0.3491], ["Al", 0.2529, 0.8779, 0.6779], ["O", 0.0119, 0.8001, 0.1629], ["O", 0.9051, 0.3288, 0.6937], ["Al", 0.6328, 0.2153, 0.9182], ["O", 0.0259, 0.6945, 0.4134], ["O", 0.1634, 0.0118, 0.6371]]}, "structure_after_r2scan": {"lattice_angstrom": [[10.928, 0.154, 0.209], [0.154, 10.997, 0.105], [0.209, 0.105, 11.48]], "sites_fractional": [["O", 0.3549, 0.016, 0.1479], ["O", 0.8251, 0.6476, 0.5318], ["O", 0.2273, 0.819, 0.2493], ["O", 0.0011, 0.4875, 0.1187], ["O", 0.2855, 0.3562, 0.7999], ["O", 0.4277, 0.9211, 0.3392], ["O", 0.5405, 0.7936, 0.8588], ["Al", 0.303, 0.4059, 0.4866], ["O", 0.1446, 0.4263, 0.9616], ["O", 0.9467, 0.5288, 0.8555], ["O", 0.7876, 0.6545, 0.1189], ["O", 0.3887, 0.7005, 0.4359], ["O", 0.5678, 0.1002, 0.4326], ["O", 0.7369, 0.2435, 0.8065], ["Al", 0.2922, 0.6333, 0.6465], ["O", 0.115, 0.2159, 0.7244], ["Al", 0.5587, 0.5012, 0.6229], ["Al", 0.3597, 0.4125, 0.2645], ["O", 0.6106, 0.4674, 0.4618], ["Sn", 0.3084, 0.6577, 0.295], ["O", 0.8571, 0.52, 0.3251], ["Al", 0.2212, 0.0719, 0.0748], ["Sn", 0.4607, 0.0501, 0.7736], ["Al", 0.5877, 0.6251, 0.1617], ["Al", 0.5426, 0.7206, 0.445], ["O", 0.4671, 0.9381, 0.6301], ["Al", 0.4754, 0.9153, 0.1886], ["O", 0.7974, 0.0283, 0.4855], ["O", 0.2015, 0.6183, 0.1607], ["Al", 0.8453, 0.507, 0.1642], ["Al", 0.1611, 0.2658, 0.8671], ["Al", 0.7226, 0.3164, 0.6664], ["O", 0.2637, 0.3639, 0.1651], ["O", 0.2297, 0.1601, 0.9546], ["Sn", 0.8992, 0.7616, 0.0354], ["Sn", 0.7877, 0.8323, 0.5345], ["Al", 0.6955, 0.5309, 0.3482], ["O", 0.902, 0.0481, 0.7741], ["O", 0.6261, 0.9749, 0.1922], ["O", 0.3728, 0.5546, 0.9502], ["Al", 0.9659, 0.4178, 0.9763], ["O", 0.566, 0.6674, 0.5945], ["Al", 0.2593, 0.4944, 0.8699], ["O", 0.3157, 0.9584, 0.8152], ["O", 0.9913, 0.2696, 0.914], ["Al", 0.2172, 0.8809, 0.9121], ["O", 0.6582, 0.2525, 0.2669], ["O", 0.579, 0.3481, 0.0033], ["O", 0.1325, 0.8289, 0.7961], ["Al", 0.5194, 0.4804, 0.9338], ["Al", 0.2361, 0.1464, 0.5983], ["Al", 0.8707, 0.1693, 0.4702], ["Al", 0.4545, 0.7158, 0.9762], ["O", 0.6236, 0.6707, 0.3187], ["O", 0.2061, 0.7584, 0.5797], ["O", 0.6746, 0.4782, 0.2043], ["O", 0.9388, 0.2155, 0.3429], ["Al", 0.9009, 0.2112, 0.8076], ["O", 0.7091, 0.1704, 0.0434], ["O", 0.0569, 0.963, 0.3561], ["Al", 0.4307, 0.3152, 0.7378], ["Al", 0.9866, 0.8254, 0.3189], ["O", 0.5789, 0.6019, 0.0073], ["O", 0.4847, 0.2103, 0.8483], ["O", 0.3761, 0.1733, 0.6641], ["O", 0.3019, 0.7785, 0.9965], ["Al", 0.0454, 0.3044, 0.6029], ["Al", 0.7509, 0.0343, 0.1049], ["O", 0.7543, 0.2667, 0.5214], ["O", 0.1427, 0.9377, 0.0371], ["O", 0.4962, 0.77, 0.1295], ["O", 0.3724, 0.7451, 0.7126], ["O", 0.8798, 0.7702, 0.8586], ["Sn", 0.591, 0.2824, 0.4302], ["O", 0.1923, 0.591, 0.7686], ["Al", 0.1623, 0.7701, 0.1021], ["O", 0.8291, 0.8385, 0.3599], ["Al", 0.1619, 0.472, 0.1127], ["O", 0.5561, 0.3201, 0.6223], ["O", 0.6257, 0.0342, 0.8553], ["Sn", 0.2476, 0.9901, 0.3139], ["O", 0.4431, 0.5451, 0.2236], ["O", 0.6127, 0.8671, 0.4582], ["O", 0.8225, 0.3883, 0.0599], ["Sn", 0.7669, 0.9143, 0.8327], ["O", 0.1447, 0.1106, 0.209], ["Al", 0.0519, 0.6839, 0.8241], ["O", 0.8535, 0.0369, 0.218], ["O", 0.5069, 0.4593, 0.78], ["Al", 0.9395, 0.5702, 0.4401], ["O", 0.7173, 0.4775, 0.6785], ["Al", 0.4602, 0.9907, 0.4769], ["O", 0.8021, 0.9237, 0.0078], ["O", 0.1971, 0.2965, 0.5328], ["O", 0.3055, 0.0664, 0.463], ["O", 0.9919, 0.1531, 0.5629], ["O", 0.6972, 0.8482, 0.6871], ["O", 0.9962, 0.6658, 0.6785], ["Al", 0.5302, 0.7846, 0.7057], ["Al", 0.0109, 0.0199, 0.6532], ["Al", 0.9952, 0.0928, 0.2701], ["Al", 0.685, 0.3233, 0.1235], ["O", 0.0688, 0.7039, 0.9802], ["Al", 0.0525, 0.7552, 0.5636], ["O", 0.9572, 0.884, 0.59], ["O", 0.4147, 0.3298, 0.3902], ["Sn", 0.8879, 0.525, 0.6902], ["O", 0.2519, 0.497, 0.3698], ["O", 0.9961, 0.4603, 0.5424], ["O", 0.3689, 0.4967, 0.5932], ["Sn", 0.7062, 0.9945, 0.3443], ["Al", 0.2556, 0.8674, 0.6906], ["O", 0.0035, 0.7938, 0.1727], ["O", 0.9039, 0.3279, 0.6933], ["Al", 0.6254, 0.21, 0.9184], ["O", 0.0328, 0.702, 0.4177], ["O", 0.1711, 0.0005, 0.637]]}, "run_times": ["r²SCAN and HSE06 on the channel's crystal in our DFT code (4 atoms): 11 s on 16 vCPUs (Intel Xeon).", "melt and quench of the insulator on the channel with PET-MAD, 10 runs (307 atoms): 689 to 3,049 s each on 16 vCPUs (AMD EPYC, Intel Xeon).", "r²SCAN relaxation of the stack in our DFT code, 10 runs (397 atoms): 289 to 475 s each on 16 vCPUs (AMD EPYC, Intel Xeon).", "melt, quench and vibrations of the glass with PET-MAD, on its energy's gradient, 6 runs (117 atoms): 5,423 to 5,804 s each on 4 vCPUs (AMD EPYC).", "r²SCAN relaxation of the glass in our DFT code, 6 runs (117 atoms): 84 to 351 s each on 16 vCPUs (AMD EPYC, Intel Xeon).", "levels of the glass in our DFT code, once with HSE06 and twice with dielectric-dependent PBE0, 6 runs (117 atoms): 170 to 510 s each on 16 vCPUs (AMD EPYC, Intel Xeon)."]}